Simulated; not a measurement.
{"formula": "MgBeH4", "space_group": "I4_1/amd", "property": "spin–orbit splittings at the band edges", "method": {"name": "r²SCAN with spin–orbit coupling", "program": "dft", "known_error": "In our tests on 11 semiconductors with no atom heavier than tellurium, r²SCAN's split-off energies were typically 5% under the measured ones (in Carrier and Wei, arXiv:cond-mat/0403409), while its gaps are usually too narrow, and its spin splittings have had only one test against measurement (Sakano et al., arXiv:1205.3005)."}, "notes": ["The bands, and so the gap, were made self-consistent with spin–orbit coupling, with no atom moved.", "The crystal has an inversion, which with time reversal keeps every level twofold, so no band's spins are split.", "Coordinates of k are in the reciprocal axes of the conventional cell.", "The remaining notes are on the crystal's structure and ground state.", "The gap in r²SCAN is typically 20 to 30% too narrow, by our tests."], "caution": "The crystal's structure or ground state is in some doubt; see the notes after the results.", "structure": {"origin_choice": 2, "cell": {"a": 6.111, "c": 5.27}, "sites": [["Mg", "4a", 0, 0.75, 0.125], ["Be", "4b", 0, 0.25, 0.375], ["H", "16h", 0, 0.0688, 0.2033]], "relaxed_in": "r²SCAN", "starting_structure": "a calculated one from the Alexandria database"}, "values": {"r²SCAN_gap_without_the_coupling_eV": 4.58, "r²SCAN_gap_with_the_coupling_eV": 4.58, "valence_top_at": "zone-boundary point k = (1, 0, 0)", "conduction_bottom_at": "near k = (0.21, 0.21, 0)", "valence_spin_splitting_meV": 0, "valence_spin_splitting_coefficient_α_eV_Å": 0, "conduction_spin_splitting_meV": 0, "conduction_spin_splitting_coefficient_α_eV_Å": 0}, "ground_state": {"method": "r²SCAN", "program": "dft", "energy_above_hull_meV_per_atom": 7, "magnetic_order": "none"}, "notes_on_the_results": {"notes": ["Without the coupling, neither edge is a threefold level that lies clear of the other bands, so no split-off energy is given.", "The remaining notes are on the crystal's structure and ground state.", "The crystal lies 7 meV per atom above another structure of this formula, one from our own calculations in space group Pnma."]}, "run_times": {"this_property": ["r²SCAN+SOC single point with band energies (12 atoms, 5×5×5 k-mesh, with a search for the band edges over many further k-points): 5 s on 16 vCPUs (AMD EPYC)."]}}